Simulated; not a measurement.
{"formula": "Sr5O(AsO4)3", "space_group": "P6_3/m", "property": "refractive index and optical absorption", "method": {"name": "r²SCAN by independent particles, moved to HSE06's gap, without excitons, local fields, phonons or spin–orbit coupling", "program": "dft", "known_error": "We have no test on magnets, and in our tests on 54 other crystals with direct gaps over 1.2 eV, it missed the refractive index measured below the gap by 3% on average."}, "notes": ["In a magnet one shift for all transitions is crude, and those within an ion's own shell, which colour many such crystals, are missing.", "The onsets share the error of HSE06's gap. We have no test on such magnets, and in our tests on 44 magnetic insulators of 3d metals HSE06 missed the measured gap by 0.7 eV on average.", "The remaining notes are on the crystal's structure and ground state.", "Where the moments lie on non-metals, the gap in r²SCAN can be far narrower than a hybrid functional's.", "r²SCAN can choose the wrong magnetic order, or give one to a crystal that really has none."], "structure": {"cell": {"a": 10.063, "c": 7.419}, "sites": [["Sr", "4f", "1/3", "2/3", 0.001], ["Sr", "6h", 0.0101, 0.2562, 0.25], ["As", "6h", 0.4, 0.3672, 0.25], ["O", "2a", 0, 0, 0.25], ["O", "6h", 0.1595, 0.6746, 0.25], ["O", "6h", 0.5327, 0.1272, 0.25], ["O", "12i", 0.0934, 0.3454, 0.5668]], "relaxed_in": "r²SCAN", "starting_structure": "a calculated one from the Alexandria database"}, "values": {"refractive_index_at_long_wavelengths": 1.68, "electronic_permittivity": 2.81, "refractive_index_at_589_nm": 1.69, "refractive_index_at_589_nm_by_polarisation": {"across c": 1.7, "along c": 1.68}, "birefringence_at_long_wavelengths": 0.013, "birefringence_at_589_nm": 0.016, "abbe_number": 51, "onset_of_direct_absorption_at_1_per_μm_eV": 3.71, "onset_above_band_gap_eV": 0.14, "onset_of_direct_absorption_at_10_per_μm_eV": 7.41, "direct_absorption_at_589_nm_per_μm": 0, "efficiency_of_an_ideal_solar_cell_0.5_μm_thick_by_direct_absorption_percent": 0.5}, "ground_state": {"method": "r²SCAN", "program": "dft", "energy_above_hull_meV_per_atom": 21, "magnetic_order": "antiferromagnetic"}, "notes_on_the_results": {"notes": ["Every transition is moved up by 1.63 eV, which makes the least direct gap 3.57 eV, as in HSE06. That is also its band gap.", "The transition across r²SCAN's least direct gap, at A, is forbidden or nearly so: its Kane energy 2|p|²/m is under 0.01 eV. No transition at that point up to 3.0 eV higher has a mean Kane energy of 1 eV.", "Some polarisation reaches 1 per μm at 3.70 eV, and at 3.83 eV all of them do, a spread of 0.13 eV. By axis, it is first reached at 3.70 eV across c and 3.83 eV along c.", "Up to 11 eV, the mean ε₂, smoothed by 0.1 eV, has peaks of 0.23 at 3.9 eV and 3.3 at 9.8 eV."]}, "run_times": {"this_property": ["HSE06 single point with band energies (42 atoms, 12 k-points, bands at 4 k-points, spin-polarised): 2.0 min on 32 vCPUs (Intel Xeon).", "r²SCAN single point with independent-particle optics (42 atoms, 80 k-points, 357 bands, k·p interpolation between the k-points, spin-polarised): 4.4 min on 16 vCPUs (Intel Xeon).", "r²SCAN single point with independent-particle optics (42 atoms, 80 k-points, 1 k-point for the optics, 111 empty bands, spin-polarised): 60 s on 16 vCPUs (AMD EPYC).", "Together these used 2.5 vCPU-hours."]}}